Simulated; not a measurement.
{"material": "amorphous B₆₁C₂₁N₁₈ at 2.033 g/cm³", "nominal_atomic_percent": {"B": 61.0, "C": 21.0, "N": 18.0}, "how_its_cells_were_made": "Learned potentials (NEPs) cooled 6 melts of about 100 atoms (starting temperature 3200 to 3700 K) at 7 to 32 K/ps, at the stated density. Of several coolings of each, the amorphous one of lowest energy was annealed by the learned potential PET-MAD. The amorphous ones were 6 from NEP89. VASP, in r²SCAN+rVV10 without spin, then relaxed each glass's atoms at 0 K. Springs hindered gas molecules from forming while it was hot. The density is an input. So fast a quench leaves far more dangling bonds than a real film has, and the composition may really crystallise or unmix.", "cell": "Number 5 of 6. One cell's values scatter about the glass's.", "atoms_in_the_cell": {"B": 60, "C": 21, "N": 18}, "structure": {"method": "A learned potential's quench, last relaxed in r²SCAN+rVV10 by our DFT code.", "cubic_cell_side_angstrom": 9.802, "positions_angstrom": {"B": [[1.24, 1.2, 7.8], [2.78, 2.15, 3.88], [1.45, 1.83, 2.48], [8.79, 0.23, 0.97], [4.66, 0.77, 8.86], [6.81, 3.46, 9.12], [6.82, 0.0, 3.79], [8.53, 8.1, 0.18], [3.17, 3.18, 8.7], [1.68, 1.77, 0.28], [8.39, 1.59, 2.01], [6.87, 5.51, 2.67], [4.47, 5.78, 2.19], [9.41, 3.8, 5.61], [0.12, 6.9, 7.09], [6.36, 8.25, 9.21], [5.22, 7.75, 7.96], [1.81, 3.25, 6.76], [6.83, 0.08, 5.58], [4.35, 0.06, 0.7], [3.19, 9.49, 9.14], [2.21, 8.38, 6.08], [1.58, 9.47, 3.8], [8.26, 0.62, 4.56], [3.61, 7.69, 8.62], [5.03, 7.15, 9.59], [0.0, 8.95, 5.67], [5.5, 6.76, 6.56], [8.96, 3.05, 0.95], [4.17, 9.19, 7.66], [2.72, 3.78, 1.56], [5.61, 7.97, 2.4], [8.58, 0.77, 7.04], [2.11, 5.22, 8.13], [7.44, 2.75, 4.28], [0.66, 7.94, 1.85], [5.92, 9.54, 8.08], [6.1, 0.15, 0.02], [5.19, 1.95, 4.78], [8.03, 7.59, 2.43], [0.17, 1.53, 1.29], [9.31, 2.5, 9.1], [2.24, 6.27, 1.78], [0.21, 0.65, 9.5], [5.85, 4.63, 7.75], [6.31, 7.12, 4.33], [5.49, 8.54, 0.86], [5.86, 5.69, 0.3], [8.09, 8.47, 7.41], [3.14, 1.06, 5.89], [6.03, 4.68, 5.08], [0.26, 4.7, 7.9], [4.82, 8.98, 5.35], [3.04, 9.36, 1.62], [0.64, 3.93, 9.62], [9.43, 5.62, 1.66], [3.77, 8.2, 0.48], [3.12, 7.65, 2.06], [0.85, 1.36, 5.31], [7.97, 6.11, 8.54]], "C": [[9.31, 0.66, 5.62], [1.66, 7.23, 7.07], [6.86, 5.06, 8.98], [7.71, 2.41, 0.1], [7.19, 9.76, 7.07], [9.51, 1.36, 8.13], [2.48, 6.72, 8.06], [7.47, 0.99, 0.42], [1.86, 1.7, 6.49], [5.48, 3.23, 8.3], [9.0, 8.5, 1.5], [3.51, 9.34, 6.17], [5.59, 0.39, 4.75], [6.9, 8.18, 3.32], [7.81, 7.7, 8.78], [1.79, 0.54, 9.11], [1.89, 8.81, 2.43], [2.18, 3.25, 0.16], [1.47, 1.21, 3.91], [7.71, 1.38, 3.36], [4.47, 2.32, 8.54]], "N": [[3.16, 5.14, 1.82], [9.58, 4.36, 1.0], [2.72, 4.01, 7.58], [9.19, 5.85, 7.81], [1.26, 8.66, 5.01], [5.76, 5.29, 6.43], [6.47, 5.66, 4.1], [5.45, 7.61, 5.39], [6.1, 3.13, 4.72], [0.55, 4.0, 6.61], [3.74, 2.03, 4.91], [0.81, 6.51, 1.69], [8.57, 3.51, 4.68], [5.81, 5.27, 1.71], [2.54, 2.79, 2.59], [8.19, 6.14, 2.26], [9.16, 8.03, 6.58], [4.43, 7.13, 2.7]]}}, "density": {"method": "It's an input.", "g_per_cm3": 2.03}, "pressure": {"method": "The static pressure at that density, in r²SCAN+rVV10 by our DFT code.", "known_error": "It was within 1.5 GPa of VASP's in 19 films. It depends on the quench, and isn't a prediction of a deposited film's stress.", "gpa": -4.2}, "thermal_conductivity": {"method": "Calculated by the harmonic theory of Allen and Feldman, in r²SCAN+rVV10 without spin, by our plane-wave PAW DFT code. That relaxed the cell's atoms again at its volume, to 0.003 eV/Å, and found its force constants by perturbation theory, at 500 eV and the k-point (¼, ¼, ¼). They were interpolated to 4×4×4 wavevectors, with the long-ranged forces of the Born charges. A mode's diffusivity sums its couplings to the others by the heat flux, and we gave that sum's delta function a Gaussian's standard deviation of 2.3 meV, which is four spacings of the lower half of the modes. The modes have Bose–Einstein statistics, and the structure is frozen at every temperature. Anharmonicity, the long free paths of sound waves, any electrons' heat and a film's interfaces are left out.", "known_error": "It failed its check, and can read far too low. For 17 films of silicon nitride, silicon and carbon at room temperature, it gave a median 0.7 of the measured value, and 0.4 to 1.0 for eight in ten. It told them apart no better than one constant does. Hydrogenated silicon came out at a third of the measured value, and a bulk diamond-like carbon at under a tenth. Three carbon films read 0.8 to 1.5 at room temperature, and 0.4 to 0.9 at 100 K.", "cautions": ["Some of these results are doubtful; see the notes after them."], "at_300_k_w_per_m_k": 1.42, "along_x_y_and_z_at_300_k_w_per_m_k": [1.55, 1.49, 1.21], "by_temperature_w_per_m_k": {"100 K": 0.407, "150 K": 0.705, "200 K": 0.984, "250 K": 1.22, "300 K": 1.42, "400 K": 1.7, "500 K": 1.88, "600 K": 1.99}, "notes_on_the_results": {"cautions": ["In this cell, halving or doubling the Gaussian changes the value at 100 K by 21%."]}}, "dielectric_response": {"method": "Perturbation theory in r²SCAN+rVV10 by our DFT code, on a shifted 2×2×2 mesh, with the ions' part from the harmonic modes at Γ. One soft mode can dominate that part in a cell.", "known_error": "These weren't checked against measurements, and defect levels in a quenched cell's gap can inflate them. In 16 cells the electronic constant was a median 7% above that of a method in VASP, and the static one 11%.", "electronic_dielectric_constant": 6.92, "static_dielectric_constant": 9.88, "mean_born_charges_e": {"B": 1.25, "C": -1.62, "N": -2.27}}, "run_times": ["r²SCAN+rVV10 relaxation, perturbation theory with a field and Allen–Feldman sums in our DFT code (99 atoms): 486 s on 16 vCPUs (AMD EPYC)."]}